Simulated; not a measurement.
{"material": "amorphous Si₇₁B₂₉ oxide", "nominal_atomic_percent": {"B": 10.16, "O": 64.97, "Si": 24.87}, "how_its_cells_were_made": "The learned potential PET-MAD-S 1.6 cooled 6 melts of about 99 atoms (starting temperature 4400 to 4500 K) at 120 K/ps, with its pressure corrected to DFT's, to 45% of their starting temperature, and then to 300 K in a few ps. VASP, in r²SCAN+rVV10 without spin, then relaxed each glass's atoms and volume at 0 K. Springs kept the hot anions from pairing. So fast a quench leaves more disorder than a real glass has, and the composition may really crystallise or unmix.", "cell": "Number 6 of 6. One cell's values scatter about the glass's.", "atoms_in_the_cell": {"B": 10, "O": 63, "Si": 24}, "structure": {"method": "A learned potential's quench, last relaxed in r²SCAN+rVV10 by our DFT code.", "cubic_cell_side_angstrom": 11.066, "positions_angstrom": {"B": [[3.27, 7.51, 0.3], [2.58, 1.44, 2.1], [6.82, 9.85, 5.64], [7.28, 4.06, 10.38], [5.42, 7.31, 10.87], [4.98, 6.22, 3.37], [0.62, 2.62, 1.21], [2.44, 7.97, 6.92], [0.06, 9.93, 10.87], [3.75, 1.95, 4.23]], "O": [[4.37, 6.65, 0.35], [0.78, 1.51, 6.15], [7.83, 9.34, 4.88], [0.11, 5.22, 9.74], [0.8, 4.03, 5.54], [2.56, 7.62, 10.22], [7.12, 10.86, 6.52], [5.1, 8.42, 10.12], [10.34, 2.53, 1.3], [10.12, 8.55, 5.94], [7.59, 8.83, 9.54], [1.24, 3.28, 0.18], [6.43, 0.6, 2.54], [10.16, 6.38, 7.56], [2.3, 8.85, 7.96], [9.31, 3.94, 4.72], [7.18, 3.79, 6.43], [9.82, 9.08, 3.3], [3.78, 2.51, 9.73], [1.45, 5.73, 0.89], [2.96, 2.57, 5.14], [5.67, 10.54, 8.73], [4.24, 3.51, 1.25], [5.1, 2.15, 4.33], [6.71, 6.97, 0.07], [9.98, 10.4, 10.31], [9.25, 2.08, 6.53], [9.98, 10.98, 5.16], [5.44, 6.99, 4.42], [0.21, 4.76, 3.04], [4.78, 4.13, 7.91], [1.36, 7.29, 6.44], [8.6, 8.52, 0.92], [6.42, 10.28, 0.29], [2.98, 8.26, 1.4], [1.26, 10.0, 10.18], [2.67, 4.8, 9.62], [5.68, 1.64, 0.14], [3.29, 1.15, 3.22], [8.02, 0.47, 8.89], [10.28, 6.89, 1.79], [6.63, 3.13, 2.35], [10.5, 6.21, 5.01], [1.34, 1.99, 2.19], [6.06, 1.87, 7.76], [3.65, 6.27, 3.06], [8.2, 1.19, 0.66], [2.31, 3.19, 7.57], [9.94, 1.87, 9.85], [5.54, 9.41, 5.53], [6.23, 4.47, 0.07], [3.68, 7.76, 6.37], [7.64, 1.98, 4.49], [1.33, 7.22, 3.13], [3.14, 1.19, 0.87], [0.2, 7.87, 9.31], [8.45, 3.75, 11.01], [9.05, 6.69, 9.99], [3.47, 8.72, 3.97], [10.39, 0.14, 7.81], [5.79, 5.45, 2.61], [7.19, 3.95, 9.02], [0.03, 9.33, 1.03]], "Si": [[6.2, 9.59, 9.92], [4.17, 2.23, 0.2], [1.39, 4.77, 10.63], [8.06, 7.75, 10.67], [4.56, 8.21, 5.09], [6.43, 1.95, 3.44], [1.71, 2.82, 6.11], [10.37, 0.9, 6.38], [5.7, 4.21, 1.57], [6.28, 3.48, 7.77], [6.7, 0.66, 0.93], [1.62, 8.62, 9.41], [8.32, 2.99, 5.56], [10.81, 7.13, 6.27], [3.4, 3.68, 8.68], [0.56, 6.11, 2.21], [10.74, 4.68, 4.58], [10.41, 6.51, 9.15], [2.85, 7.67, 2.9], [9.6, 0.44, 9.18], [9.44, 9.49, 4.81], [9.22, 2.35, 0.16], [6.71, 0.43, 7.94], [9.94, 8.48, 1.81]]}}, "density": {"method": "The volume that VASP's r²SCAN+rVV10 gave after the learned potential's quench.", "known_error": "It was 4% from the measured density (root mean square) in 45 oxide glasses and dense films.", "g_per_cm3": 2.19}, "thermal_conductivity": {"method": "Calculated by the harmonic theory of Allen and Feldman, in r²SCAN+rVV10 without spin, by our plane-wave PAW DFT code. That relaxed the cell's atoms again at its volume, to 0.003 eV/Å, and found its force constants by perturbation theory, at 500 eV and Γ. They were interpolated to 4×4×4 wavevectors, with the long-ranged forces of the Born charges. A mode's diffusivity sums its couplings to the others by the heat flux, and we gave that sum's delta function a Gaussian's standard deviation of 1.7 meV, which is four spacings of the lower half of the modes. The modes have Bose–Einstein statistics, and the structure is frozen at every temperature. Anharmonicity, the long free paths of sound waves, any electrons' heat and a film's interfaces are left out.", "known_error": "It usually reads low, and it failed its check on films. For about 55 bulk oxide glasses at room temperature, it gave a median 0.8 of the measured value, and 0.65 to 1.1 for eight in ten. About a quarter of those were measured as diffusivities, which we multiplied by our own heat capacities. For 19 oxide and nitride films the median was 0.8 too, but that range was 0.5 to 1.6, and it predicted the changes between one laboratory's films no better than assuming none. In–Zn and In–Ga–Zn oxides read 0.45 to 0.75, and no oxide of Hf or Zr could be checked. Other temperatures are nearly unchecked, and the cold values can be much lower still, as Si₃N₄'s was at 100 K.", "at_300_k_w_per_m_k": 0.866, "along_x_y_and_z_at_300_k_w_per_m_k": [0.984, 0.597, 1.02], "by_temperature_w_per_m_k": {"100 K": 0.426, "150 K": 0.595, "200 K": 0.714, "250 K": 0.8, "300 K": 0.866, "400 K": 0.958, "500 K": 1.02, "600 K": 1.06}}, "dielectric_response": {"method": "Perturbation theory in r²SCAN+rVV10 by our DFT code, on a shifted 2×2×2 mesh, with the ions' part from the harmonic modes at Γ. One soft mode can dominate that part in a cell.", "known_error": "These weren't themselves checked against measurements. In 356 oxide cells both constants were a median 2% above those of a method in VASP, whose static constant erred by about 25% against measured oxides. That one was 1.6 to 1.8 times too high for five of nine films with much La or Zr, and only 0.4 to 0.6 of the four highest measured constants, those of Nb₂O₅, SrTa₂O₆, LaLuO₃ and a bismuth borate.", "electronic_dielectric_constant": 2.17, "static_dielectric_constant": 3.75, "mean_born_charges_e": {"B": 2.23, "O": -1.59, "Si": 3.24}}, "run_times": ["r²SCAN+rVV10 relaxation, perturbation theory with a field and Allen–Feldman sums in our DFT code (97 atoms): 370 s on 16 vCPUs (AMD EPYC)."]}